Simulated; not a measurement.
{"material": "amorphous SiO₂/largely crystalline HfO₂ with an oxide layer of 75% Ba and 25% Po", "family": "dipole layers between amorphous silica and largely crystalline hafnia", "design": {"dopant": "Ba", "codopant": "Po", "share": 25}, "added_cations_1e14_per_cm2": {"Ba": 5.44, "Po": 1.81}, "method": "Learned potentials made this structure. NEP89 quenched the two films, and PET-MAD relaxed them, and then, with every mass set to 25 u, melted the middle of the stack at 5000 K, held it at 3200 K for 4.5 ps, cooled it to 1400 K in 9 ps and then to 100 K, and relaxed it. r²SCAN at 500 eV (PAW, Γ point, dipole correction) then relaxed it for up to 12 steps, towards 0.12 eV/Å. Atoms tagged 0 stayed where the potentials put them, and those tagged 2 moved as one body. The undoped stacks' and crystalline oxides' values were calculated beforehand in the DFT code, with the same PAW files. A threshold shift is the vacuum step of a blank, which is the same stack with a layer of HfO₂, less this stack's.", "check_against_measurements": "This method missed its check: for six elements, differences between mean shifts were 0.32 V off, where 0.25 was allowed and predicting no change gives 0.44. That supports a large change's direction, and not its size. The other quantities are unchecked. No measured shift was compared for Ba. No measured shift was compared for Po.", "limits": "There is no silicon channel, gate metal or fixed charge, and the layer was put at the interface by hand. The potentials have no explicit long-range electrostatics. PET-MAD's energies favour large dipoles more than r²SCAN's do, so it probably exaggerates differences between layers. The slab's free faces can set its gap. The melt's height is fixed by an assumed volume for each oxide, which the added thickness mostly repeats.", "note": "This is one small glass. Its step scatters from glass to glass by 0.6 to 1.2 V, depending on the layer, so only the mean of many is a prediction. A state's shares are as the DFT code divides it among the atoms, and another division would give other shares.", "zero_of_the_shifts": "The blank only adds HfO₂ to HfO₂, which should shift nothing, yet its vacuum step lies 0.26 ± 0.05 V from that of the stack with no layer, for an unknown cause. So the zero of these shifts is unsure by about that much, and those from the blank were mostly more negative than the measured ones.", "threshold_shift_of_all_cells_V": {"mean": -1.208, "standard_error": 0.083, "cells": 128, "mean_from_the_stack_with_no_layer": -0.944}, "r2SCAN": {"vacuum_step_hafnia_less_silica_eV": -1.243, "slab_gap_eV": 2.711, "highest_filled_state_shares": {"Si": 0.04, "O": 0.94, "Hf": 0.0, "Ba": 0.02, "Po": 0.0}, "lowest_empty_state_shares": {"Si": 0.0, "O": 0.49, "Hf": 0.13, "Ba": 0.0, "Po": 0.37}, "threshold_shift_V": -0.3, "largest_force_left_eV_per_angstrom": 0.069, "dopants": {"Ba": {"effective_coordination_number": 5.18, "oxygen_bond_angstrom": 2.717, "share_of_its_oxygens_on_Si": 0.52, "share_of_its_oxygens_on_Hf": 0.52}, "Po": {"effective_coordination_number": 4.06, "oxygen_bond_angstrom": 2.129, "share_of_its_oxygens_on_Si": 0.33, "share_of_its_oxygens_on_Hf": 0.67}}, "Si_O_Si_bridges": 42, "oxygens_on_one_Si": 12, "O_O_bonds": 0}, "structure_from_the_learned_potentials": {"cell_angstrom": [10.5, 10.5, 30.0], "elements": "Si O Si Si Si O O O O Si O O Si O O O O O Si O O Si O O Si Si O Si O Si O O O O Si O O Si O Si O O O Si Si O Si Si Si O Si O O O Si O O O O O O O O Si O O O O O Si O O Hf O Hf O O O O O O Hf O O O Hf Hf O Hf O O Hf Hf Hf O O Hf O Hf O O Hf Hf Hf O Hf O O O Hf O O Hf Hf Hf O O O O O O Hf O O Hf O O O O O O O O O O Hf O O Hf Hf O O O O O Ba Ba O O Ba Po Po O O O Ba O O Ba O O Ba", "tags": "000010011100010000011100110110011101101110000110110000111001101111001000221212122212212122222111211121122122221122122121122111222221111112111111111111111111111111", "positions_angstrom": [[8.664, 9.329, 6.424], [10.185, 8.838, 6.363], [7.684, 6.596, 6.277], [7.259, 2.282, 8.702], [8.124, 9.381, 13.184], [2.057, 10.131, 6.345], [5.978, 1.662, 7.909], [2.647, 5.544, 11.498], [4.555, 7.275, 12.286], [2.838, 2.348, 9.305], [9.453, 3.037, 5.43], [3.985, 9.291, 7.82], [4.941, 5.082, 6.45], [10.037, 10.307, 9.813], [10.035, 4.465, 7.679], [1.264, 8.725, 8.408], [8.048, 9.364, 7.944], [1.68, 3.224, 8.476], [7.469, 8.053, 8.743], [3.739, 10.405, 12.636], [3.61, 7.346, 9.785], [3.351, 0.016, 11.04], [6.226, 5.941, 5.934], [8.746, 0.332, 5.813], [5.255, 4.388, 9.361], [6.716, 5.5, 15.508], [8.416, 2.32, 7.587], [9.069, 0.707, 10.754], [4.115, 3.287, 9.472], [5.539, 1.998, 6.363], [4.389, 0.881, 6.093], [0.302, 6.23, 12.584], [0.238, 8.016, 10.863], [8.293, 10.461, 11.978], [3.386, 0.126, 7.134], [2.89, 1.596, 10.783], [0.486, 5.008, 10.118], [2.026, 5.938, 6.297], [8.516, 3.728, 12.418], [3.942, 6.43, 11.09], [6.737, 3.712, 9.321], [6.88, 1.986, 5.44], [7.811, 8.13, 5.675], [4.512, 8.522, 9.121], [0.859, 4.606, 8.593], [7.865, 1.425, 9.932], [9.89, 2.965, 12.619], [1.22, 8.806, 6.787], [1.08, 5.167, 11.632], [5.148, 5.366, 10.656], [9.922, 4.499, 6.05], [8.8, 5.603, 5.654], [1.813, 5.718, 7.898], [5.887, 7.891, 8.602], [0.14, 7.865, 12.49], [0.829, 3.772, 12.414], [5.144, 0.123, 15.006], [4.932, 5.23, 8.053], [3.539, 5.602, 5.831], [1.988, 9.755, 10.702], [10.061, 1.751, 11.503], [0.9, 5.006, 5.534], [4.559, 9.773, 10.228], [0.732, 9.192, 9.878], [7.862, 7.919, 10.26], [9.046, 8.057, 12.935], [4.967, 3.49, 6.139], [1.839, 7.519, 6.044], [1.002, 8.762, 13.464], [8.409, 1.913, 6.016], [7.998, 6.759, 7.891], [3.024, 1.074, 8.378], [6.193, 5.262, 23.044], [7.305, 3.513, 22.754], [7.122, 8.754, 19.33], [10.026, 0.01, 22.556], [8.283, 3.503, 18.691], [7.635, 1.764, 24.568], [5.708, 1.904, 20.798], [4.826, 1.76, 24.52], [10.025, 3.506, 22.552], [3.529, 0.01, 24.143], [3.376, 5.482, 20.469], [2.057, 0.009, 22.751], [7.306, 0.015, 22.754], [4.796, 7.025, 17.077], [0.941, 1.76, 23.033], [5.952, 5.306, 20.89], [0.943, 8.76, 23.036], [2.385, 8.761, 24.566], [2.384, 1.762, 24.559], [8.781, 3.51, 24.141], [0.943, 5.259, 23.034], [9.775, 3.473, 20.399], [0.613, 8.767, 20.924], [6.569, 8.848, 13.091], [6.194, 8.764, 23.042], [3.315, 5.739, 17.617], [9.926, 7.077, 20.36], [8.62, 1.795, 20.585], [4.777, 0.013, 22.56], [4.493, 7.149, 20.589], [1.861, 5.2, 19.121], [8.78, 0.012, 24.143], [7.637, 5.261, 24.57], [1.596, 1.777, 18.459], [10.079, 1.761, 24.512], [4.827, 5.261, 24.519], [2.055, 7.01, 22.752], [6.191, 1.763, 23.043], [5.994, 8.554, 20.998], [8.131, 10.5, 18.898], [3.529, 7.009, 24.144], [3.527, 3.51, 24.143], [9.837, 0.002, 20.354], [10.024, 7.009, 22.552], [4.827, 8.76, 24.516], [5.616, 7.039, 18.957], [2.384, 5.26, 24.565], [5.773, 3.649, 18.933], [8.717, 5.261, 20.533], [8.783, 7.01, 24.144], [7.637, 8.766, 24.57], [0.717, 1.787, 20.803], [4.565, 3.715, 20.485], [6.276, 1.498, 17.218], [4.776, 7.01, 22.559], [10.079, 5.258, 24.509], [4.776, 3.51, 22.561], [2.056, 3.512, 22.748], [10.079, 8.755, 24.512], [3.015, 3.166, 19.318], [3.365, 8.697, 20.104], [8.261, 7.06, 18.774], [6.259, 4.078, 14.914], [7.187, 5.272, 19.158], [0.742, 5.204, 20.899], [7.305, 7.014, 22.76], [5.147, 10.278, 17.019], [7.064, 1.793, 19.13], [0.515, 3.643, 18.699], [5.604, 10.334, 19.189], [3.404, 0.649, 18.187], [0.346, 0.274, 18.638], [8.691, 8.742, 20.604], [4.382, 3.347, 16.755], [9.903, 3.877, 16.278], [8.242, 5.929, 15.256], [8.462, 10.045, 14.589], [8.989, 8.206, 16.36], [4.667, 8.85, 13.832], [3.914, 0.137, 20.275], [6.48, 8.785, 17.231], [1.584, 2.223, 16.565], [9.941, 2.347, 14.132], [7.121, 1.866, 14.06], [3.896, 8.68, 16.531], [6.432, 5.469, 17.143], [7.535, 6.084, 11.915], [5.554, 6.678, 15.183], [0.572, 6.651, 18.719], [1.358, 0.621, 14.313]]}, "structure_after_r2SCAN": {"cell_angstrom": [10.5, 10.5, 30.0], "elements": "Si O Si Si Si O O O O Si O O Si O O O O O Si O O Si O O Si Si O Si O Si O O O O Si O O Si O Si O O O Si Si O Si Si Si O Si O O O Si O O O O O O O O Si O O O O O Si O O Hf O Hf O O O O O O Hf O O O Hf Hf O Hf O O Hf Hf Hf O O Hf O Hf O O Hf Hf Hf O Hf O O O Hf O O Hf Hf Hf O O O O O O Hf O O Hf O O O O O O O O O O Hf O O Hf Hf O O O O O Ba Ba O O Ba Po Po O O O Ba O O Ba O O Ba", "tags": "000010011100010000011100110110011101101110000110110000111001101111001000221212122212212122222111211121122122221122122121122111222221111112111111111111111111111111", "positions_angstrom": [[8.664, 9.329, 6.424], [10.185, 8.838, 6.363], [7.684, 6.596, 6.277], [7.259, 2.282, 8.702], [8.166, 9.372, 13.09], [2.057, 10.131, 6.345], [5.978, 1.662, 7.909], [2.682, 5.491, 11.437], [4.509, 7.288, 12.243], [2.842, 2.362, 9.288], [9.453, 3.037, 5.43], [3.985, 9.291, 7.82], [4.941, 5.082, 6.45], [10.035, 10.288, 9.699], [10.035, 4.465, 7.679], [1.264, 8.725, 8.408], [8.048, 9.364, 7.944], [1.68, 3.224, 8.476], [7.469, 8.053, 8.743], [3.68, 10.433, 12.578], [3.601, 7.339, 9.75], [3.329, 0.048, 10.993], [6.226, 5.941, 5.934], [8.746, 0.332, 5.813], [5.27, 4.384, 9.349], [6.894, 5.578, 15.198], [8.416, 2.32, 7.587], [9.113, 0.709, 10.65], [4.141, 3.272, 9.445], [5.539, 1.998, 6.363], [4.389, 0.881, 6.093], [0.373, 6.21, 12.572], [0.273, 8.018, 10.857], [8.453, 10.465, 11.925], [3.386, 0.126, 7.134], [2.889, 1.633, 10.77], [0.475, 5.019, 10.106], [2.026, 5.938, 6.297], [8.608, 3.785, 12.191], [3.949, 6.42, 11.048], [6.753, 3.714, 9.314], [6.88, 1.986, 5.44], [7.811, 8.13, 5.675], [4.512, 8.522, 9.121], [0.859, 4.606, 8.593], [7.84, 1.397, 9.916], [9.931, 2.965, 12.44], [1.22, 8.806, 6.787], [1.117, 5.149, 11.598], [5.166, 5.364, 10.638], [9.922, 4.499, 6.05], [8.8, 5.603, 5.654], [1.813, 5.718, 7.898], [5.887, 7.891, 8.602], [0.165, 7.835, 12.476], [0.899, 3.741, 12.362], [5.219, 0.245, 14.744], [4.932, 5.23, 8.053], [3.539, 5.602, 5.831], [1.952, 9.812, 10.675], [10.138, 1.788, 11.298], [0.9, 5.006, 5.534], [4.544, 9.774, 10.222], [0.724, 9.193, 9.853], [7.893, 7.95, 10.248], [9.074, 8.03, 12.889], [4.967, 3.49, 6.139], [1.839, 7.519, 6.044], [1.014, 8.707, 13.485], [8.409, 1.913, 6.016], [7.998, 6.759, 7.891], [3.024, 1.074, 8.378], [6.312, 5.331, 22.651], [7.423, 3.581, 22.361], [7.274, 8.82, 18.96], [10.145, 0.079, 22.163], [8.442, 3.568, 18.315], [7.754, 1.832, 24.175], [5.826, 1.974, 20.425], [4.945, 1.829, 24.127], [10.144, 3.574, 22.159], [3.647, 0.078, 23.75], [3.512, 5.55, 20.073], [2.175, 0.078, 22.358], [7.425, 0.083, 22.362], [4.986, 7.108, 16.734], [1.06, 1.828, 22.64], [6.079, 5.37, 20.517], [1.062, 8.828, 22.643], [2.503, 8.829, 24.173], [2.502, 1.831, 24.166], [8.899, 3.578, 23.748], [1.062, 5.327, 22.641], [9.921, 3.537, 20.006], [0.759, 8.832, 20.513], [6.605, 8.919, 12.92], [6.312, 8.833, 22.649], [3.487, 5.833, 17.259], [10.071, 7.14, 19.964], [8.76, 1.861, 20.207], [4.896, 0.081, 22.167], [4.632, 7.209, 20.204], [2.006, 5.264, 18.726], [8.899, 0.081, 23.75], [7.756, 5.33, 24.177], [1.764, 1.847, 18.063], [10.197, 1.829, 24.12], [4.946, 5.33, 24.126], [2.174, 7.078, 22.359], [6.309, 1.832, 22.65], [6.12, 8.628, 20.61], [8.301, 10.561, 18.512], [3.648, 7.078, 23.751], [3.645, 3.578, 23.75], [9.992, 0.064, 19.95], [10.142, 7.077, 22.159], [4.946, 8.828, 24.123], [5.8, 7.069, 18.611], [2.502, 5.328, 24.172], [5.928, 3.709, 18.562], [8.856, 5.313, 20.169], [8.902, 7.079, 23.751], [7.756, 8.835, 24.177], [0.863, 1.849, 20.408], [4.709, 3.786, 20.096], [6.43, 1.564, 16.859], [4.894, 7.079, 22.166], [10.197, 5.327, 24.116], [4.894, 3.579, 22.168], [2.174, 3.58, 22.355], [10.198, 8.824, 24.119], [3.174, 3.232, 18.916], [3.548, 8.772, 19.657], [8.431, 7.12, 18.414], [6.445, 4.178, 14.559], [7.335, 5.335, 18.808], [0.883, 5.278, 20.494], [7.424, 7.082, 22.366], [5.269, 10.364, 16.719], [7.209, 1.851, 18.775], [0.672, 3.7, 18.308], [5.786, 10.438, 18.866], [3.565, 0.714, 17.856], [0.519, 0.329, 18.234], [8.836, 8.81, 20.228], [4.539, 3.445, 16.362], [9.966, 3.939, 15.941], [8.427, 6.0, 14.99], [8.494, 10.038, 14.495], [9.361, 8.238, 16.088], [4.725, 8.916, 13.699], [4.072, 0.187, 19.928], [6.564, 8.829, 16.905], [1.786, 2.304, 16.18], [9.904, 2.301, 13.928], [7.182, 1.855, 13.861], [4.04, 8.74, 16.129], [6.575, 5.519, 16.811], [7.54, 6.08, 11.859], [5.737, 6.749, 14.858], [0.71, 6.709, 18.305], [1.399, 0.672, 14.065]]}, "run_times": ["melt and quench of 2 cells with the learned potential PET-MAD, 64 runs (162 atoms): 1,970 to 12,846 s each on 4 vCPUs (AMD EPYC, Intel Xeon).", "r²SCAN relaxation, 128 runs (162 atoms): 371 to 2,532 s each on 16 vCPUs (AMD EPYC, Intel Xeon).", "HSE06 single point, 4 runs (162 atoms): 584 to 1,464 s each on 16 vCPUs (AMD EPYC, Intel Xeon)."]}